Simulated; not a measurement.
{"formula": "YbOCl", "space_group": "R-3m", "property": "phonon spectrum", "method": {"name": "harmonic phonons by finite displacements in r²SCAN+rVV10", "program": "The DFT code for the forces and phonopy 4.13 for the interpolation, with our own scripts for the force constants and sums", "known_error": "In our tests of r²SCAN on magnetic insulators, mostly with a U, the highest optical frequency at Γ, without any longitudinal shift, was typically 1% from the measured one and at worst 35% (17 crystals), and the entropy, which lacks the spins' part, up to 22% too low (4)."}, "notes": ["The force constants are from frozen waves at 4 distinct wavevectors, on a superlattice that is at least 7 Å across.", "The LO–TO splitting is from Born charges and ε∞ found by perturbation theory with PBEsol+U, on the crystal as relaxed in PBEsol+U, with a U of 5.4 eV on Yb, so the longitudinal modes and the highest frequency are less sure than the rest.", "The optical frequencies at Γ are without the shift of the longitudinal modes.", "The sums over the modes are given whether or not the crystal survives to each temperature, and leave out anharmonicity, thermal expansion and the spins' part.", "An instability between the calculated wavevectors could be missed, as could a weak one to a uniform strain.", "The Debye temperature is that of a Debye spectrum with the same mean frequency, and can lie far from the usual one, which rests on the sound waves.", "The dispersion's lines are in the reciprocal axes of the conventional cell, and run from Γ up to the wave that doubles the primitive cell. A point with * is interpolated, which is least sure for the lowest branches, and can make a real mode imaginary. At ζ = 0 the longitudinal modes have their shift for that direction. On a superlattice under 10 Å across, a low mode with * can be off by half or more, as one was in our test of HfVGe.", "Wavevectors q are in the reciprocal axes of the conventional cell.", "The values leave out spin–orbit coupling.", "The remaining notes are on the crystal's structure and ground state.", "r²SCAN binds trivalent Yb too weakly, by about 0.6 eV for each Yb atom beyond its usual error, and divalent YbCl₂ by 0.4, in our tests against measurement. It also puts Yb's filled 4f levels too high, which narrows the gap of a compound of divalent Yb or closes it.", "Beside the open 4f shell of trivalent Ce, Eu or Yb, the gap in r²SCAN+rVV10 usually opens at the 4f levels, and was 4 to 8 times too narrow in our tests on five oxides.", "r²SCAN+rVV10 can choose the wrong magnetic order, or give one to a crystal that really has none."], "caution": "Some of these results are doubtful; see the notes after them.", "structure": {"cell": {"a": 3.71, "c": 27.546}, "sites": [["Yb", "6c", 0, 0, 0.1157], ["O", "6c", 0, 0, 0.1968], ["Cl", "6c", 0, 0, 0.3872]], "relaxed_in": "r²SCAN+rVV10", "starting_structure": "a calculated one from the Materials Project"}, "values": {"has_imaginary_modes": false, "highest_frequency_cm-1": 553, "optical_frequencies_at_gamma_cm-1": [87, 87, 142, 167, 167, 170, 170, 232, 268, 396, 396, 457, 457, 484, 486], "highest_longitudinal_frequency_at_gamma_cm-1": 531, "frequencies_at_zone_boundary_cm-1": {"q = (0, 0, 3/2)": [14, 14, 30, 86, 86, 136, 167, 167, 170, 170, 261, 261, 396, 396, 457, 457, 485, 526], "q = (0, 1/2, 1)": [92, 97, 117, 121, 169, 176, 179, 180, 199, 202, 221, 228, 352, 379, 391, 466, 515, 546], "q = (1/2, 0, 1/2)": [93, 97, 117, 120, 174, 175, 176, 176, 197, 206, 221, 229, 352, 379, 391, 466, 515, 547]}, "dispersion_cm-1": {"(ζ, 0, 0)": {"ζ = 0": [0, 0, 0, 87, 87, 142, 167, 170, 170, 195, 232, 268, 396, 457, 457, 484, 486, 516], "ζ = 3/8*": [85, 86, 117, 118, 166, 168, 172, 174, 195, 204, 222, 232, 358, 383, 403, 465, 515, 550], "ζ = 3/4*": [58, 67, 103, 108, 143, 148, 167, 174, 190, 200, 226, 244, 374, 399, 426, 462, 517, 549], "ζ = 9/8*": [31, 39, 60, 93, 108, 139, 167, 171, 179, 186, 239, 257, 390, 432, 437, 458, 507, 532], "ζ = 3/2": [92, 97, 117, 121, 169, 176, 179, 180, 199, 202, 221, 228, 352, 379, 391, 466, 515, 546]}, "(ζ, ζ, 0)": {"ζ = 0": [0, 0, 0, 87, 87, 142, 167, 170, 170, 195, 232, 268, 396, 457, 457, 484, 486, 516], "ζ = 1/6*": [66, 84, 107, 120, 149, 150, 171, 175, 190, 202, 223, 239, 376, 391, 414, 467, 519, 548], "ζ = 1/4*": [90, 110, 121, 142, 165, 168, 178, 183, 192, 199, 215, 227, 364, 380, 381, 482, 515, 532], "ζ = 1/3*": [102, 102, 143, 156, 166, 166, 185, 186, 192, 196, 211, 221, 363, 363, 382, 507, 508, 508], "ζ = 1/2": [92, 97, 117, 121, 169, 176, 179, 180, 199, 202, 221, 228, 352, 379, 391, 466, 515, 546]}, "(0, 0, ζ)": {"ζ = 0": [0, 0, 0, 87, 87, 142, 167, 167, 170, 170, 249, 268, 396, 396, 457, 457, 486, 531], "ζ = 3/8*": [5, 5, 11, 87, 87, 141, 167, 167, 170, 170, 250, 268, 396, 396, 457, 457, 486, 530], "ζ = 3/4*": [10, 10, 21, 86, 86, 139, 167, 167, 170, 170, 253, 266, 396, 396, 457, 457, 485, 528], "ζ = 9/8*": [13, 13, 27, 86, 86, 137, 167, 167, 170, 170, 257, 264, 396, 396, 457, 457, 485, 527], "ζ = 3/2": [14, 14, 30, 86, 86, 136, 167, 167, 170, 170, 261, 261, 396, 396, 457, 457, 485, 526]}}, "density_of_states": {"bin_width_cm-1": 40, "percent_of_modes": [1, 4, 14, 8, 26, 12, 2, 0, 1, 12, 3, 5, 7, 5]}, "mean_frequency_cm-1": 255, "mean_frequency_by_element_cm-1": {"Yb": 137, "O": 436, "Cl": 192}, "debye_temperature_of_the_mean_frequency_K": 489, "widest_gap_cm-1": 84, "branch_groups": [{"branches": 12, "range_cm-1": [0, 268], "kinetic_energy_percent": {"Cl": 49, "Yb": 49}}, {"branches": 6, "range_cm-1": [352, 553], "kinetic_energy_percent": {"O": 96}}], "zero_point_energy_meV_per_atom": 47.4, "vibrational_free_energy_meV_per_atom": {"50 K": 47, "100 K": 45, "200 K": 31, "298 K": 8, "600 K": -101, "1000 K": -304}, "vibrational_entropy_J_per_K_mol_atoms": {"50 K": 2.1, "100 K": 7.6, "200 K": 18.2, "298 K": 26.2, "600 K": 42.3, "1000 K": 54.7}, "isochoric_heat_capacity_J_per_K_mol_atoms": {"50 K": 4.6, "100 K": 11.6, "200 K": 18.6, "298 K": 21.5, "600 K": 24.0, "1000 K": 24.6}, "isochoric_specific_heat_at_298_K_J_per_g_K": 0.287, "mean_on_site_force_constant_N_per_m": {"Yb": 237, "O": 187, "Cl": 81}, "rms_displacement_along_one_axis_at_298_K_Å": {"Yb": 0.074, "O": 0.081, "Cl": 0.095}, "rms_displacement_along_one_axis_at_0_K_Å": {"Yb": 0.03, "O": 0.052, "Cl": 0.052}, "rms_displacement_by_axis_at_298_K_Å": {"Yb": {"c": 0.085, "perpendicular to c": 0.068}, "O": {"c": 0.09, "perpendicular to c": 0.077}, "Cl": {"c": 0.092, "perpendicular to c": 0.096}}}, "ground_state": {"method": "r²SCAN+rVV10", "program": "dft", "energy_above_hull_meV_per_atom": 0, "magnetic_order": "ferromagnetic", "kind_of_order_is_decided_in_this_method": false}, "notes_on_the_results": {"notes": ["The zone's boundary is listed only where a wave doubles the cell. The softest mode there has 78% of its kinetic energy on Yb and 15% on Cl, and moves the atoms mostly perpendicular to c.", "The displacements are rough, since they rest on long waves that slide layers, chains or molecules past one another.", "The forces are those of its calculated ferromagnetic order at 0 K.", "The remaining notes are on the crystal's structure and ground state.", "Only estimates put some other structures of this formula higher, so one may still be lower. They rest partly on a stored DFT result in the DFT code's r²SCAN, shifted by a fit to the scale of the DFT code's r²SCAN+rVV10, and partly on a structure that a learned potential relaxed, and DFT didn't.", "The magnetic order is undecided, since the lowest states are too close to rank with confidence.", "The gap depends on the order: in r²SCAN+rVV10 and on the same k-points, another state, with opposed spins and no net moment, has a gap that is 0.08 eV wider."]}, "run_times": {"this_property": ["r²SCAN+rVV10 single point, 23 runs (spin-polarised): from 49 s (6 atoms, 784 k-points) to 21 min (12 atoms, 392 k-points) on 16 vCPUs, summing to 3.0 h.", "r²SCAN+rVV10 single point, with its SCF unconverged (12 atoms, 392 k-points, spin-polarised): 15 min on 16 vCPUs (AMD EPYC).", "PBEsol+U single point, 4 runs (6 atoms, spin-polarised): from 5 s (64 k-points, light settings) to 8 s (100 k-points) on 4 vCPUs (AMD EPYC), summing to 25 s.", "PBEsol+U search for the lowest filling of the orbitals, 2 runs (6 atoms, 25 k-points, spin-polarised, light settings): 4 to 16 s each on 4 vCPUs (AMD EPYC).", "PBEsol+U relaxation, 2 runs (6 atoms, spin-polarised): 31 s (432 k-points, 2 steps) and 68 s (100 k-points, 15 steps) on 4 vCPUs (AMD EPYC).", "PBEsol+U single point with band energies, 2 runs (6 atoms, 432 k-points, spin-polarised): 15 s (bands at 15 k-points) and 21 s (bands at 83 k-points) on 4 vCPUs (AMD EPYC).", "PBEsol+U DFPT permittivity and Born charges with their ground state (6 atoms, 169 k-points, spin-polarised): 74 s on 16 vCPUs (AMD EPYC).", "phonopy, phonon spectrum and thermal properties from given force constants (6 atoms): 2 s on 4 vCPUs (AMD EPYC).", "phonopy, phonon density of states from given force constants (6 atoms): 2 s on 4 vCPUs (AMD EPYC).", "phonopy, phonon dispersion from given force constants (6 atoms): 2 s on 4 vCPUs (AMD EPYC).", "Together these used 52 vCPU-hours."]}}